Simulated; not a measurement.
{"formula": "AuIn6Sn2", "space_group": "P-62m", "property": "electric field gradients and quadrupole couplings", "method": {"name": "r²SCAN", "program": "dft", "known_error": "In our tests on 74 crystals, 83 quadrupole couplings of various elements lay typically 10% from the measured ones, and within 25% four times in five, though small ones can be far off."}, "notes": ["Spin–orbit coupling is left out, which can move the gradients at and beside Au, In and Sn. In our tests it moved some heavy elements' by next to nothing, and Bi's in Bi₂Se₃ by over half.", "The remaining notes are on the crystal's structure and ground state.", "r²SCAN puts grey tin, the reference for Sn, about 0.1 eV per atom too far below white tin, the metal (against the real difference in Mehl et al., arXiv:2010.07168). So a metal's formation energy can be about 0.1 eV too high for each Sn atom, as our fit to measured intermetallics also finds, with a wide scatter. That changes its energy above the hull only where elemental Sn is a competing phase."], "caution": "Some of these results are doubtful; see the notes after them.", "structure": {"cell": {"a": 7.855, "c": 4.352}, "sites": [["Au", "1a", 0, 0, 0], ["In", "3f", 0.3847, 0, 0], ["In", "3g", 0.7541, 0, 0.5], ["Sn", "2d", "1/3", "2/3", 0.5]], "relaxed_in": "r²SCAN", "starting_structure": "a calculated one from the Alexandria database"}, "values": {"sites": null}, "ground_state": {"method": "r²SCAN", "program": "dft", "energy_above_hull_meV_per_atom": 61, "magnetic_order": "none"}, "notes_on_the_results": {"notes": ["The gradients are for atoms at rest. Vzz is the tensor's principal value of largest size, in 10²¹ V/m², and η its asymmetry. C_Q is the size of eQVzz/h, for ¹⁹⁷Au, which has spin 3/2 and Q = +547 mb (Stone, IAEA, INDC(NDS)-0833, 2021). A site's number counts its element's sites in the structure's order. None is given as a value, since a gradient at Au didn't settle.", "The gradient at Au didn't settle, since its Vzz of about −0.41 changes by 0.29 on a coarser mesh of k-points.", "Vzz at other sites: In1 −2.99, In2 +1.33, Sn +3.55.", "At another element's site that isn't called unsure, a coarser mesh of k-points may change the gradient by up to a quarter, or by 0.04 × 10²¹ V/m² where it is small."]}, "run_times": {"this_property": ["r²SCAN single point with electric field gradients (9 atoms, 2,299 k-points, 800 eV cutoff): 69 s on 16 vCPUs (AMD EPYC).", "r²SCAN single point with electric field gradients (9 atoms, 960 k-points, 800 eV cutoff): 92 s on 4 vCPUs (AMD EPYC).", "Together these used 25 vCPU-minutes."]}}